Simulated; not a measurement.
{"formula": "C6H10N2O4", "space_group": "Ibam", "property": "electric field gradients and quadrupole couplings", "method": {"name": "r²SCAN+rVV10", "program": "dft", "known_error": "In our tests on 74 crystals, 83 quadrupole couplings of various elements lay typically 10% from the measured ones, and within 25% four times in five, though small ones can be far off."}, "notes": ["The gradients are for atoms at rest. Vzz is the tensor's principal value of largest size. A coupling is the size of eQVzz/h, for the isotope's tabulated quadrupole moment Q (Stone, IAEA, INDC(NDS)-0833, 2021). A site's number counts its element's sites in the structure's order.", "Our tests had no ²H, and no ¹⁴N in a molecule. Where water or a CH₃, NH₃ or NH₄ group turns, a measured coupling is an average, and can be far smaller."], "caution": "The crystal's structure or ground state is in some doubt; see the notes after the results.", "values": {"sites": {"C1": {"Vzz_1e21_V_per_m2": 4.16, "asymmetry": 0.58}, "C2": {"Vzz_1e21_V_per_m2": 0.65, "asymmetry": 0.29}, "C3": {"Vzz_1e21_V_per_m2": 4.13, "asymmetry": 0.53}, "H1": {"Vzz_1e21_V_per_m2": 2.8, "asymmetry": 0.11, "isotope": "2H", "quadrupole_coupling_size_MHz": 0.194, "highest_NQR_line_MHz": 0.15}, "H2": {"Vzz_1e21_V_per_m2": 2.7, "asymmetry": 0.01, "isotope": "2H", "quadrupole_coupling_size_MHz": 0.186, "highest_NQR_line_MHz": 0.14}, "H3": {"Vzz_1e21_V_per_m2": 2.67, "asymmetry": 0.03, "isotope": "2H", "quadrupole_coupling_size_MHz": 0.185, "highest_NQR_line_MHz": 0.14}, "O1": {"Vzz_1e21_V_per_m2": -14.1, "asymmetry": 0.4, "isotope": "17O", "quadrupole_coupling_size_MHz": 8.72, "highest_NQR_line_MHz": 2.54}, "O2": {"Vzz_1e21_V_per_m2": -14.7, "asymmetry": 0.29, "isotope": "17O", "quadrupole_coupling_size_MHz": 9.1, "highest_NQR_line_MHz": 2.69}, "N": {"Vzz_1e21_V_per_m2": -0.103, "asymmetry": 0.65, "Vzz_axis": "at 40° to the line to its nearest atom, an H", "isotope": "14N", "quadrupole_coupling_size_MHz": 0.051, "highest_NQR_line_MHz": 0.046}}}, "structure": {"cell": {"a": 8.25, "b": 12.228, "c": 6.731}, "sites": [["C", "8j", 0.0799, 0.1047, 0], ["C", "8j", 0.0892, 0.8985, 0], ["C", "8j", 0.1745, 0.9974, 0], ["H", "8j", 0.1572, 0.8226, 0], ["H", "16k", 0.0707, 0.2958, 0.1608], ["H", "16k", 0.0731, 0.3947, 0.3371], ["O", "8j", 0.1631, 0.1918, 0], ["O", "8j", 0.173, 0.5034, 0], ["N", "8g", 0, 0.3454, 0.25]], "relaxed_in": "r²SCAN+rVV10", "starting_structure": "a measured one from the Crystallography Open Database"}, "ground_state": {"method": "r²SCAN+rVV10", "program": "dft", "energy_above_hull_meV_per_atom": 146, "magnetic_order": "none"}, "notes_on_the_results": {"notes": ["By Löwdin's projections, N's p orbital along the axis of Vzz holds 1.42 electrons, and the two across it 1.41 each on average. These counts move charge from anions to cations, so they compare only between sites with like neighbours, and to about 0.03 electron. In our tests an imbalance of under 0.2 electron followed the gradient poorly.", "The remaining notes are on the crystal's structure and ground state.", "Its volume ends 6% smaller than in the measured structure from which it began. The calculation leaves out thermal and zero-point expansion.", "In our tests on crystals of molecules, so narrow a gap in r²SCAN+rVV10 was typically 25 to 40% narrower than HSE06's, which may itself be too narrow."]}, "run_times": {"this_property": ["r²SCAN+rVV10 single point with electric field gradients (44 atoms, 128 k-points): 10 s on 16 vCPUs (AMD EPYC).", "r²SCAN+rVV10 single point (44 atoms, 128 k-points): 11 s on 16 vCPUs (AMD EPYC).", "Together these used 5.6 vCPU-minutes."]}}